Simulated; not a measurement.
{"material": "amorphous Sc₀.₆Si₀.₄O₁.₀₃N₀.₄₄ on Si", "family": "amorphous insulators on silicon, germanium and other cubic channels", "design": {"channel": "Si", "host": "Sc", "guest": "Si", "share": 0.4, "nitrogen": 0.3}, "what": "one periodic stack of amorphous Sc₀.₆Si₀.₄O₁.₀₃N₀.₄₄ and Si(001), with two interfaces", "formula": "Sc31N27O64Si109", "method": "A stack is periodic, with two abrupt interfaces on Si(001), and has no native oxide, interlayer, hydrogen or fixed charge. The insulator has just enough extra anions to take the electrons of the faces' cut bonds. The insulator was melted and quenched between the faces by the learned potential PET-MAD, with every mass set to 25 u, under restraints that keep the channel whole, its back bonds free of anions, the anions apart and the film unpolarised. Then r²SCAN relaxed it for up to about eight steps at one k-point, with the channel's inner planes held, and lined up the two sides by the potentials at their atoms. The insulator's edges are medians over 6 cells of the glass alone, which PET-MAD quenched and r²SCAN relaxed. They are from PBE0 with 1/ε∞ of exact exchange, in one snapshot of PET-MAD's zero-point and 300 K vibrations. The channel's edges are HSE06's at r²SCAN's lattice, with the valence edge raised as spin–orbit coupling raises r²SCAN's. The code is our DFT code, but for the channel's lattice and spin–orbit shift and the glass's ε∞, which are VASP's.", "check_against_measurements": {"summary": "This method failed its check, against internal photoemission from one group on 12 channels and photoemission from seven groups on silicon. Between channels, a change in the insulator's conduction edge over the channel's valence edge was 0.68 eV off (root mean square), where 0.5 was allowed and predicting no change gives 0.70. A change of insulator was 0.69 eV off for electrons, against 0.64, and 0.87 for holes, against 0.92. Without silica, both were about twice as far off as predicting no change. Against internal photoemission, the conduction edges of insulators other than silica lay 0.5 eV too low on silicon, on average, and 0.5 eV too high on germanium. Barriers for holes were 0.7 eV too high on average, and Al₂O₃'s and HfO₂'s on silicon 0.9 to 2.3 eV too high. Nine of the alloy channels weren't compared, SiGe among them. The channel's gap, which the barrier for electrons subtracts, is unchecked, as are the density, the permittivity and the bonds.", "properties": {}}, "caveats": ["The potential feels no long-range field, and it sets where the ions near the interface end up, and so the interface's dipole. Melting eight pairs again in r²SCAN moved their mean barriers by up to 0.7 eV, and the standard errors leave that out.", "A stack has a gap if r²SCAN gives it over 0.3 eV at its one k-point. The others are averaged in, and the mean is unsound if they are the majority.", "By our own rule, a cell is partly crystallised if its cations' strongest Bragg peak is over half a perfect crystal's. Glassy ones have 0.15 to 0.4 of it, and some lie between.", "The hybrid's gaps of these glasses can miss those of real films by about 2 eV either way. Silica's is 9.9 eV against a measured 8.9 (Afanas'ev and Stesmans, 2000)."], "against_photoemission": "This very pair wasn't compared. In the check's Sc₂O₃ on Si, the insulator's conduction edge over the channel's valence edge is 0.33 eV below one group's measured value, and the barrier for holes is 0.51 eV above what follows from that group's gap of the insulator. Nitrogen moves the valence edge, and this design may miss by another amount.", "this_stack": {"electron_barrier_ev": 2.454, "hole_barrier_ev": 1.719, "r2scan_gap_at_one_k_point_ev": 0.112}, "mean_of_all_stacks": {"electron_barrier_ev": 1.802, "hole_barrier_ev": 2.37, "percent_with_a_gap": 80.0}, "partly_crystallised": false, "strongest_bragg_peak_of_the_cations": 0.254, "mean_atom_of_the_channel_faces": {"bonds_to_insulator_anions": 2.0, "bonds_to_insulator_cations": 0.0, "bonds_along_the_face": 0.0, "share_with_under_four_bonds": 0.0}, "largest_force_left_ev_angstrom": 0.101, "quench_ps": 14.1, "structure_from_learned_potential": {"lattice_angstrom": [[10.88, 0.0, 0.0], [0.0, 10.88, 0.0], [0.0, 0.0, 31.213]], "sites_fractional": [["Si", 0.9777, 0.9911, 0.4308], ["Si", 0.273, 0.2734, 0.4356], ["Si", 0.0315, 0.5192, 0.4416], ["Si", 0.2236, 0.7434, 0.4298], ["Si", 0.5121, 0.0339, 0.4351], ["Si", 0.7313, 0.2175, 0.4373], ["Si", 0.4777, 0.484, 0.4402], ["Si", 0.7697, 0.786, 0.4398], ["Si", 0.123, 0.3759, 0.3935], ["Si", 0.3762, 0.1346, 0.3894], ["Si", 0.1181, 0.8816, 0.3873], ["Si", 0.3761, 0.6264, 0.3938], ["Si", 0.6257, 0.3747, 0.397], ["Si", 0.8653, 0.1242, 0.3878], ["Si", 0.6194, 0.8795, 0.3947], ["Si", 0.873, 0.6244, 0.3996], ["Si", 0.9998, 0.2501, 0.3489], ["Si", 0.2519, 0.004, 0.3476], ["Si", 0.9933, 0.7446, 0.3492], ["Si", 0.2503, 0.5006, 0.3493], ["Si", 0.5048, 0.2579, 0.3483], ["Si", 0.7438, 0.9951, 0.3472], ["Si", 0.5013, 0.75, 0.35], ["Si", 0.7504, 0.5011, 0.3526], ["Si", 0.125, 0.125, 0.305], ["Si", 0.375, 0.375, 0.305], ["Si", 0.125, 0.625, 0.305], ["Si", 0.375, 0.875, 0.305], ["Si", 0.625, 0.125, 0.305], ["Si", 0.875, 0.375, 0.305], ["Si", 0.625, 0.625, 0.305], ["Si", 0.875, 0.875, 0.305], ["Si", 0.0, 0.0, 0.2614], ["Si", 0.25, 0.25, 0.2614], ["Si", 0.0, 0.5, 0.2614], ["Si", 0.25, 0.75, 0.2614], ["Si", 0.5, 0.0, 0.2614], ["Si", 0.75, 0.25, 0.2614], ["Si", 0.5, 0.5, 0.2614], ["Si", 0.75, 0.75, 0.2614], ["Si", 0.125, 0.375, 0.2178], ["Si", 0.375, 0.125, 0.2178], ["Si", 0.125, 0.875, 0.2178], ["Si", 0.375, 0.625, 0.2178], ["Si", 0.625, 0.375, 0.2178], ["Si", 0.875, 0.125, 0.2178], ["Si", 0.625, 0.875, 0.2178], ["Si", 0.875, 0.625, 0.2178], ["Si", 0.0, 0.25, 0.1743], ["Si", 0.25, 0.0, 0.1743], ["Si", 0.0, 0.75, 0.1743], ["Si", 0.25, 0.5, 0.1743], ["Si", 0.5, 0.25, 0.1743], ["Si", 0.75, 0.0, 0.1743], ["Si", 0.5, 0.75, 0.1743], ["Si", 0.75, 0.5, 0.1743], ["Si", 0.125, 0.125, 0.1307], ["Si", 0.375, 0.375, 0.1307], ["Si", 0.125, 0.625, 0.1307], ["Si", 0.375, 0.875, 0.1307], ["Si", 0.625, 0.125, 0.1307], ["Si", 0.875, 0.375, 0.1307], ["Si", 0.625, 0.625, 0.1307], ["Si", 0.875, 0.875, 0.1307], ["Si", 0.007, 0.9984, 0.0883], ["Si", 0.2506, 0.2471, 0.0875], ["Si", 0.9997, 0.5021, 0.0848], ["Si", 0.2532, 0.7454, 0.0886], ["Si", 0.5041, 0.0021, 0.0855], ["Si", 0.7473, 0.2527, 0.0861], ["Si", 0.5045, 0.4954, 0.0837], ["Si", 0.7492, 0.7482, 0.0852], ["Si", 0.1299, 0.371, 0.0431], ["Si", 0.375, 0.1278, 0.0428], ["Si", 0.134, 0.8718, 0.0459], ["Si", 0.3726, 0.6245, 0.0432], ["Si", 0.6221, 0.363, 0.0359], ["Si", 0.8856, 0.1305, 0.0474], ["Si", 0.6298, 0.8777, 0.0406], ["Si", 0.8709, 0.6234, 0.0386], ["Si", 0.9853, 0.2688, 0.9997], ["Si", 0.2743, 0.9763, 0.0015], ["Si", 0.9952, 0.7694, 0.0018], ["Si", 0.2756, 0.4693, 0.9999], ["Si", 0.4692, 0.255, 0.9892], ["Si", 0.7938, 0.987, 0.0038], ["Si", 0.4749, 0.7713, 0.0], ["Si", 0.764, 0.4776, 0.992], ["O", 0.7741, 0.0618, 0.9601], ["Sc", 0.5952, 0.0699, 0.5257], ["Si", 0.0708, 0.3313, 0.5916], ["N", 0.0444, 0.4841, 0.5806], ["N", 0.1834, 0.5608, 0.725], ["Sc", 0.8903, 0.3723, 0.9143], ["Sc", 0.6682, 0.726, 0.7498], ["Sc", 0.2392, 0.1225, 0.8089], ["O", 0.4584, 0.8515, 0.8491], ["O", 0.7544, 0.5576, 0.6321], ["N", 0.9273, 0.0022, 0.6203], ["O", 0.6545, 0.8376, 0.8087], ["O", 0.2521, 0.6047, 0.8053], ["Si", 0.3333, 0.2039, 0.6667], ["N", 0.3987, 0.3936, 0.9768], ["Sc", 0.3967, 0.9769, 0.92], ["O", 0.4301, 0.1639, 0.7083], ["Sc", 0.5427, 0.0032, 0.8174], ["Si", 0.1282, 0.8827, 0.7423], ["N", 0.0437, 0.9288, 0.6999], ["O", 0.073, 0.7558, 0.7694], ["N", 0.5737, 0.143, 0.8592], ["Sc", 0.2349, 0.0228, 0.4885], ["O", 0.3073, 0.5231, 0.8825], ["Si", 0.2177, 0.7953, 0.5292], ["Sc", 0.8575, 0.842, 0.8028], ["O", 0.6613, 0.135, 0.7743], ["N", 0.4737, 0.2387, 0.6365], ["O", 0.5994, 0.0343, 0.6709], ["Sc", 0.1481, 0.1455, 0.9131], ["O", 0.0291, 0.5224, 0.7963], ["O", 0.1879, 0.9365, 0.5408], ["Sc", 0.4206, 0.2502, 0.8821], ["N", 0.4883, 0.1643, 0.9438], ["O", 0.4174, 0.6558, 0.7241], ["Si", 0.5591, 0.7449, 0.8377], ["O", 0.8377, 0.2031, 0.8808], ["O", 0.8658, 0.1239, 0.7149], ["N", 0.0349, 0.4598, 0.4915], ["Si", 0.4884, 0.5241, 0.7201], ["O", 0.0395, 0.7393, 0.9534], ["Sc", 0.6681, 0.4334, 0.6682], ["Sc", 0.846, 0.4774, 0.5815], ["Si", 0.2979, 0.7207, 0.6334], ["O", 0.0516, 0.1888, 0.8402], ["O", 0.5797, 0.913, 0.9184], ["O", 0.23, 0.3126, 0.9059], ["O", 0.2321, 0.2187, 0.4841], ["O", 0.045, 0.4733, 0.891], ["O", 0.528, 0.6336, 0.8045], ["O", 0.0042, 0.0207, 0.8965], ["Sc", 0.8591, 0.1754, 0.6016], ["O", 0.7054, 0.7549, 0.4856], ["O", 0.827, 0.2686, 0.4728], ["O", 0.1217, 0.6842, 0.5327], ["N", 0.9675, 0.2576, 0.5575], ["O", 0.0206, 0.2402, 0.9496], ["O", 0.8816, 0.3753, 0.986], ["O", 0.499, 0.9556, 0.5591], ["Sc", 0.3439, 0.317, 0.5335], ["O", 0.1844, 0.8021, 0.6175], ["Si", 0.8115, 0.9284, 0.5936], ["O", 0.5399, 0.4389, 0.8892], ["N", 0.1492, 0.2953, 0.7522], ["Sc", 0.1098, 0.9558, 0.6378], ["O", 0.7746, 0.7879, 0.9358], ["O", 0.2397, 0.8194, 0.4757], ["O", 0.2209, 0.3042, 0.5852], ["N", 0.3768, 0.8781, 0.9782], ["Si", 0.2442, 0.4039, 0.7273], ["O", 0.2977, 0.09, 0.8744], ["O", 0.3162, 0.5993, 0.6042], ["N", 0.2539, 0.3382, 0.677], ["O", 0.2637, 0.4933, 0.5264], ["O", 0.8623, 0.0193, 0.8261], ["Si", 0.116, 0.5308, 0.5339], ["Si", 0.7243, 0.7197, 0.5367], ["Si", 0.7627, 0.2054, 0.7404], ["Si", 0.6747, 0.515, 0.8898], ["O", 0.5945, 0.7929, 0.6964], ["N", 0.7861, 0.4548, 0.8565], ["Sc", 0.8607, 0.9497, 0.6896], ["Si", 0.6323, 0.7687, 0.9258], ["O", 0.4047, 0.0782, 0.787], ["Si", 0.1342, 0.6146, 0.7748], ["N", 0.6253, 0.6716, 0.8809], ["O", 0.3783, 0.3711, 0.4525], ["O", 0.5099, 0.5454, 0.4852], ["N", 0.502, 0.2123, 0.5443], ["N", 0.5364, 0.6885, 0.9589], ["Sc", 0.3458, 0.4333, 0.6255], ["O", 0.7413, 0.0494, 0.5711], ["O", 0.2263, 0.0419, 0.9567], ["O", 0.007, 0.2821, 0.6381], ["N", 0.5893, 0.7149, 0.5665], ["O", 0.7483, 0.8517, 0.6334], ["N", 0.6317, 0.1121, 0.4572], ["O", 0.7898, 0.5873, 0.5391], ["Sc", 0.3913, 0.4966, 0.8178], ["N", 0.7447, 0.4897, 0.938], ["O", 0.8814, 0.8861, 0.4489], ["N", 0.2264, 0.0958, 0.6602], ["Sc", 0.0907, 0.2023, 0.6912], ["Si", 0.2787, 0.6779, 0.7053], ["O", 0.3586, 0.7605, 0.5445], ["Sc", 0.0135, 0.3314, 0.7937], ["O", 0.1545, 0.9888, 0.7776], ["Sc", 0.9214, 0.5923, 0.8447], ["O", 0.5889, 0.3679, 0.8033], ["O", 0.9347, 0.7685, 0.8586], ["Sc", 0.4704, 0.9108, 0.6827], ["N", 0.6441, 0.539, 0.7272], ["Sc", 0.7101, 0.2462, 0.8299], ["Sc", 0.6466, 0.0917, 0.9183], ["O", 0.3544, 0.3003, 0.8227], ["Sc", 0.4744, 0.2519, 0.7719], ["O", 0.8185, 0.8265, 0.5548], ["Sc", 0.7263, 0.4772, 0.7845], ["O", 0.4902, 0.4958, 0.667], ["Si", 0.9371, 0.1021, 0.8594], ["N", 0.4689, 0.423, 0.5764], ["N", 0.437, 0.8051, 0.6282], ["O", 0.6959, 0.3138, 0.603], ["Sc", 0.9944, 0.2634, 0.4946], ["O", 0.4184, 0.0043, 0.4749], ["O", 0.128, 0.6345, 0.4405], ["Si", 0.56, 0.1751, 0.6782], ["N", 0.665, 0.2661, 0.7018], ["Si", 0.4746, 0.8218, 0.5745], ["Si", 0.5465, 0.2909, 0.5879], ["Sc", 0.4383, 0.5773, 0.5435], ["O", 0.2094, 0.522, 0.9549], ["O", 0.8064, 0.6479, 0.7949], ["Sc", 0.6362, 0.7103, 0.6372], ["N", 0.8326, 0.3106, 0.774], ["O", 0.2606, 0.8214, 0.7237], ["O", 0.911, 0.8956, 0.992], ["N", 0.3949, 0.4226, 0.7475], ["Si", 0.1901, 0.4573, 0.9068], ["Sc", 0.4372, 0.5384, 0.9321], ["O", 0.052, 0.0678, 0.4678], ["O", 0.8093, 0.8453, 0.7409], ["Sc", 0.9358, 0.8457, 0.9176]]}, "structure_after_r2scan": {"lattice_angstrom": [[10.88, 0.0, 0.0], [0.0, 10.88, 0.0], [0.0, 0.0, 31.213]], "sites_fractional": [["Si", 0.9786, 0.9886, 0.4322], ["Si", 0.2738, 0.271, 0.4365], ["Si", 0.0326, 0.5168, 0.4432], ["Si", 0.2231, 0.7415, 0.4317], ["Si", 0.5118, 0.0327, 0.4362], ["Si", 0.7347, 0.2151, 0.4389], ["Si", 0.4786, 0.4819, 0.4411], ["Si", 0.7705, 0.7851, 0.441], ["Si", 0.1237, 0.3744, 0.3938], ["Si", 0.3756, 0.1327, 0.3895], ["Si", 0.1191, 0.8801, 0.388], ["Si", 0.3767, 0.6256, 0.3946], ["Si", 0.6275, 0.3738, 0.3976], ["Si", 0.8677, 0.1225, 0.3881], ["Si", 0.6202, 0.8773, 0.3951], ["Si", 0.8733, 0.6233, 0.4001], ["Si", 0.0001, 0.2496, 0.3491], ["Si", 0.2512, 0.0029, 0.3479], ["Si", 0.9932, 0.7438, 0.35], ["Si", 0.2508, 0.5005, 0.3501], ["Si", 0.5054, 0.2573, 0.3492], ["Si", 0.7438, 0.9946, 0.3481], ["Si", 0.5008, 0.7495, 0.3503], ["Si", 0.7506, 0.5006, 0.3526], ["Si", 0.125, 0.125, 0.305], ["Si", 0.375, 0.375, 0.305], ["Si", 0.125, 0.625, 0.305], ["Si", 0.375, 0.875, 0.305], ["Si", 0.625, 0.125, 0.305], ["Si", 0.875, 0.375, 0.305], ["Si", 0.625, 0.625, 0.305], ["Si", 0.875, 0.875, 0.305], ["Si", 0.0, 0.0, 0.2614], ["Si", 0.25, 0.25, 0.2614], ["Si", 0.0, 0.5, 0.2614], ["Si", 0.25, 0.75, 0.2614], ["Si", 0.5, 0.0, 0.2614], ["Si", 0.75, 0.25, 0.2614], ["Si", 0.5, 0.5, 0.2614], ["Si", 0.75, 0.75, 0.2614], ["Si", 0.125, 0.375, 0.2178], ["Si", 0.375, 0.125, 0.2178], ["Si", 0.125, 0.875, 0.2178], ["Si", 0.375, 0.625, 0.2178], ["Si", 0.625, 0.375, 0.2178], ["Si", 0.875, 0.125, 0.2178], ["Si", 0.625, 0.875, 0.2178], ["Si", 0.875, 0.625, 0.2178], ["Si", 0.0, 0.25, 0.1743], ["Si", 0.25, 0.0, 0.1743], ["Si", 0.0, 0.75, 0.1743], ["Si", 0.25, 0.5, 0.1743], ["Si", 0.5, 0.25, 0.1743], ["Si", 0.75, 0.0, 0.1743], ["Si", 0.5, 0.75, 0.1743], ["Si", 0.75, 0.5, 0.1743], ["Si", 0.125, 0.125, 0.1307], ["Si", 0.375, 0.375, 0.1307], ["Si", 0.125, 0.625, 0.1307], ["Si", 0.375, 0.875, 0.1307], ["Si", 0.625, 0.125, 0.1307], ["Si", 0.875, 0.375, 0.1307], ["Si", 0.625, 0.625, 0.1307], ["Si", 0.875, 0.875, 0.1307], ["Si", 0.0053, 0.9986, 0.0891], ["Si", 0.2503, 0.2476, 0.088], ["Si", 0.999, 0.5016, 0.085], ["Si", 0.2526, 0.745, 0.0888], ["Si", 0.5038, 0.0012, 0.086], ["Si", 0.7471, 0.2532, 0.0865], ["Si", 0.5033, 0.4943, 0.084], ["Si", 0.7489, 0.7481, 0.0857], ["Si", 0.1276, 0.3693, 0.0433], ["Si", 0.3737, 0.1269, 0.0438], ["Si", 0.1283, 0.8695, 0.047], ["Si", 0.3699, 0.6214, 0.0432], ["Si", 0.6193, 0.3604, 0.036], ["Si", 0.8825, 0.1281, 0.0482], ["Si", 0.6268, 0.8747, 0.041], ["Si", 0.8677, 0.6212, 0.0391], ["Si", 0.9818, 0.2656, 0.0008], ["Si", 0.269, 0.9757, 0.0047], ["Si", 0.9888, 0.769, 0.0029], ["Si", 0.2743, 0.4661, 0.0], ["Si", 0.4681, 0.2512, 0.9899], ["Si", 0.7879, 0.9863, 0.0048], ["Si", 0.4722, 0.7685, 0.0007], ["Si", 0.7622, 0.4742, 0.993], ["O", 0.7658, 0.0647, 0.962], ["Sc", 0.6005, 0.066, 0.527], ["Si", 0.0769, 0.3248, 0.5915], ["N", 0.0488, 0.4777, 0.5817], ["N", 0.1858, 0.5538, 0.7242], ["Sc", 0.8871, 0.3647, 0.9151], ["Sc", 0.6764, 0.7175, 0.7486], ["Sc", 0.2426, 0.1106, 0.8114], ["O", 0.4621, 0.8385, 0.8434], ["O", 0.7539, 0.5554, 0.6325], ["N", 0.9342, 0.9979, 0.6203], ["O", 0.6624, 0.8248, 0.8072], ["O", 0.2567, 0.5987, 0.804], ["Si", 0.3414, 0.1963, 0.6661], ["N", 0.3975, 0.3897, 0.9781], ["Sc", 0.3906, 0.9816, 0.9249], ["O", 0.4384, 0.1577, 0.7076], ["Sc", 0.5459, 0.9927, 0.8167], ["Si", 0.1308, 0.8748, 0.7426], ["N", 0.0496, 0.9211, 0.6993], ["O", 0.0744, 0.7469, 0.7692], ["N", 0.5706, 0.1365, 0.8588], ["Sc", 0.235, 0.0182, 0.4894], ["O", 0.3054, 0.5112, 0.8812], ["Si", 0.2183, 0.7919, 0.5316], ["Sc", 0.8647, 0.8309, 0.8022], ["O", 0.6609, 0.1294, 0.7735], ["N", 0.4821, 0.2336, 0.6359], ["O", 0.6038, 0.0266, 0.6706], ["Sc", 0.1427, 0.1393, 0.9144], ["O", 0.0344, 0.5123, 0.7967], ["O", 0.1875, 0.9339, 0.5419], ["Sc", 0.4194, 0.2452, 0.8825], ["N", 0.4843, 0.1585, 0.9446], ["O", 0.4202, 0.648, 0.7247], ["Si", 0.564, 0.733, 0.8353], ["O", 0.8367, 0.1949, 0.8805], ["O", 0.871, 0.115, 0.7168], ["N", 0.039, 0.4561, 0.4926], ["Si", 0.4894, 0.5158, 0.7205], ["O", 0.0342, 0.7371, 0.9549], ["Sc", 0.6685, 0.4273, 0.6677], ["Sc", 0.8484, 0.4765, 0.5827], ["Si", 0.3032, 0.7163, 0.6333], ["O", 0.0503, 0.1797, 0.8402], ["O", 0.5687, 0.9086, 0.9173], ["O", 0.2277, 0.3043, 0.9073], ["O", 0.2317, 0.2163, 0.4845], ["O", 0.0433, 0.4638, 0.8916], ["O", 0.5383, 0.6164, 0.8038], ["O", 0.001, 0.0136, 0.8973], ["Sc", 0.8671, 0.1713, 0.6017], ["O", 0.7059, 0.754, 0.4865], ["O", 0.8307, 0.2637, 0.4742], ["O", 0.1233, 0.6798, 0.5342], ["N", 0.9779, 0.2478, 0.5573], ["O", 0.0156, 0.2348, 0.9508], ["O", 0.8791, 0.3724, 0.9875], ["O", 0.4998, 0.9547, 0.5598], ["Sc", 0.3486, 0.3136, 0.5333], ["O", 0.1901, 0.796, 0.6156], ["Si", 0.8167, 0.9247, 0.5944], ["O", 0.5371, 0.4319, 0.8911], ["N", 0.1475, 0.2906, 0.7505], ["Sc", 0.1165, 0.9492, 0.6375], ["O", 0.7666, 0.7914, 0.9349], ["O", 0.2404, 0.8157, 0.4776], ["O", 0.2271, 0.2994, 0.5852], ["N", 0.3744, 0.8799, 0.9825], ["Si", 0.246, 0.3969, 0.7266], ["O", 0.2949, 0.0821, 0.8765], ["O", 0.3224, 0.5941, 0.6046], ["N", 0.2606, 0.3288, 0.6768], ["O", 0.2671, 0.4901, 0.5273], ["O", 0.8617, 0.0076, 0.8267], ["Si", 0.1192, 0.5262, 0.5352], ["Si", 0.7273, 0.7176, 0.5375], ["Si", 0.7661, 0.1987, 0.7405], ["Si", 0.672, 0.5091, 0.891], ["O", 0.5959, 0.7892, 0.697], ["N", 0.7828, 0.4468, 0.8576], ["Sc", 0.8659, 0.9425, 0.6899], ["Si", 0.6249, 0.7654, 0.9248], ["O", 0.4055, 0.0678, 0.7871], ["Si", 0.1369, 0.6057, 0.7745], ["N", 0.6229, 0.6651, 0.8808], ["O", 0.3797, 0.3687, 0.4527], ["O", 0.5122, 0.5418, 0.4861], ["N", 0.5086, 0.2106, 0.5433], ["N", 0.5289, 0.6873, 0.9583], ["Sc", 0.3488, 0.4273, 0.6256], ["O", 0.7449, 0.0455, 0.5725], ["O", 0.222, 0.0416, 0.9596], ["O", 0.0134, 0.2738, 0.6378], ["N", 0.5923, 0.714, 0.567], ["O", 0.755, 0.8479, 0.6345], ["N", 0.6321, 0.1109, 0.457], ["O", 0.7934, 0.5852, 0.5396], ["Sc", 0.3925, 0.4862, 0.8171], ["N", 0.7433, 0.4865, 0.9391], ["O", 0.8803, 0.8862, 0.4502], ["N", 0.2363, 0.0861, 0.6603], ["Sc", 0.0984, 0.1927, 0.6913], ["Si", 0.2823, 0.6717, 0.7057], ["O", 0.3608, 0.7588, 0.5455], ["Sc", 0.0138, 0.3225, 0.7931], ["O", 0.1531, 0.9794, 0.7786], ["Sc", 0.9219, 0.5814, 0.8445], ["O", 0.5838, 0.3597, 0.8047], ["O", 0.9331, 0.7566, 0.8592], ["Sc", 0.4715, 0.908, 0.6835], ["N", 0.6453, 0.5296, 0.7269], ["Sc", 0.7089, 0.24, 0.8304], ["Sc", 0.6429, 0.0836, 0.9178], ["O", 0.3499, 0.2873, 0.8227], ["Sc", 0.4745, 0.2412, 0.7724], ["O", 0.8223, 0.8234, 0.5555], ["Sc", 0.7213, 0.4704, 0.7855], ["O", 0.4901, 0.4874, 0.6677], ["Si", 0.9357, 0.0936, 0.8593], ["N", 0.4742, 0.4195, 0.5765], ["N", 0.4407, 0.8021, 0.6286], ["O", 0.703, 0.3123, 0.6018], ["Sc", 0.0014, 0.2587, 0.4947], ["O", 0.4183, 0.0017, 0.4755], ["O", 0.1267, 0.6334, 0.4417], ["Si", 0.5681, 0.1686, 0.6772], ["N", 0.6744, 0.2586, 0.7002], ["Si", 0.4773, 0.8203, 0.575], ["Si", 0.5532, 0.2882, 0.5873], ["Sc", 0.4403, 0.5749, 0.5444], ["O", 0.2119, 0.5179, 0.9541], ["O", 0.8121, 0.6368, 0.794], ["Sc", 0.6389, 0.7089, 0.6381], ["N", 0.8307, 0.3047, 0.7751], ["O", 0.2638, 0.8141, 0.7247], ["O", 0.9033, 0.8934, 0.9932], ["N", 0.3956, 0.4139, 0.748], ["Si", 0.1887, 0.4489, 0.9066], ["Sc", 0.4322, 0.5351, 0.9321], ["O", 0.0525, 0.0636, 0.4693], ["O", 0.8172, 0.8348, 0.74], ["Sc", 0.9316, 0.8387, 0.917]]}, "definitions": "The barrier for holes is the channel's valence edge less the insulator's, and that for electrons is the insulator's conduction edge less the channel's. By our own rule, the glass's valence edge passes over one filled level for every 20 anions, which in oxides usually puts it 0.2 to 0.7 eV under the highest, and with nitrogen can put it further. Its conduction edge passes over up to as many empty levels that are spread over fewer than ten atoms.", "run_times": ["r²SCAN and HSE06 on the channel's crystal in our DFT code (8 atoms): 26 s on 16 vCPUs (Intel Xeon).", "melt, quench and vibrations of the glass with PET-MAD, 6 runs (112 atoms): 1,580 to 2,376 s each on 4 vCPUs (AMD EPYC, Intel Xeon).", "r²SCAN relaxation of the glass in our DFT code, 6 runs (112 atoms): 109 to 357 s each on 16 vCPUs (AMD EPYC, Intel Xeon).", "levels of the glass in our DFT code, once with HSE06 and twice with dielectric-dependent PBE0, 6 runs (112 atoms): 243 to 431 s each on 16 vCPUs (AMD EPYC, Intel Xeon).", "melt and quench of the insulator on the channel with PET-MAD, 10 runs (231 atoms): 549 to 1,728 s each on 16 vCPUs (AMD EPYC, Intel Xeon).", "r²SCAN relaxation of the stack in our DFT code, 10 runs (231 atoms): 118 to 275 s each on 16 vCPUs (AMD EPYC, Intel Xeon)."]}